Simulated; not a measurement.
{"formula": "YFe4P12", "space_group": "Im-3", "property": "optical response and colour of a metal", "method": {"name": "r²SCAN", "program": "dft", "known_error": "In our tests on 21 metals, its reflectance near 633 nm missed the measured one by 4 percentage points in the median, but by 19 to 28 in copper, TiN and AuAl₂, and in an earlier test by 38 in VN."}, "notes": ["The spectrum is that of independent particles, without local fields or spin–orbit coupling. The free electrons' damping isn't calculated, but taken as 0.1 eV. The transitions between bands are smeared by 0.1 eV, and their lifetimes, which would smooth peaks and dips, are left out.", "A reflectance is a flat surface's at normal incidence, and the colour is that of its mirror reflection in daylight. They and ε are means over polarisations. The film is free-standing and has that mean ε, and the sunlight is AM1.5G. The sphere is far smaller than the wavelength, and a value for a range is a mean over photon energy. The dip is the lowest clear local minimum from 390 to 750 nm, and its place is only rough.", "The lowest plasmon is taken as the first energy at which ε₁ rises through zero with an ε₂ under 2, or under 5 if that zero is sharp. The strongest peak of energy loss can lie far higher. Over 8 eV ε₁ often grazes zero, so the plasmon can be many eV wide, and another zero could have counted. Its energy hasn't been tested against measurement.", "The remaining notes are on the crystal's structure and ground state.", "r²SCAN puts the magnetic metals Cr, Fe and Co too low in energy beside many of their compounds, so one that has been made can seem unstable, most of all where that element is among its competing phases."], "values": {"unscreened_plasma_energy_of_free_electrons_eV": 1.58, "lowest_plasmon_eV": 21.77, "interband_onset_eV": null, "reflectance_percent": {"450 nm": 45, "550 nm": 47, "633 nm": 48, "650 nm": 48}, "permittivity_at_633_nm": {"ε1": 23, "ε2": 15}, "dip_in_reflectance": {"wavelength_nm": 480, "reflectance_percent": 44}, "interband_ε2": {"0.5 eV": 16, "0.75 eV": 5.1, "1 eV": 3.8, "1.25 eV": 1.5, "1.5 eV": 3.0, "2 eV": 15, "3 eV": 17, "5 eV": 19}, "colour_CIELAB": {"L*": 74, "a*": 1, "b*": 1, "C*": 2}, "sunlight_absorbed_by_an_opaque_piece_percent": 57, "daylight_through_a_10_nm_film_percent": 24, "absorption_of_a_small_sphere_in_water_um2_per_um3": {"400 to 700 nm": 5.3, "700 to 1350 nm": 0.86}, "mean_interband_ε2_from_800_to_2500_nm": 4.5}, "structure": {"cell": {"a": 7.757}, "sites": [["Y", "2a", 0, 0, 0], ["Fe", "8c", 0.25, 0.25, 0.25], ["P", "24g", 0, 0.1499, 0.3521]], "relaxed_in": "r²SCAN", "starting_structure": "a calculated one from the Materials Cloud three-dimensional crystals database, as copied in the data set Massive Atomic Diversity"}, "ground_state": {"method": "r²SCAN", "program": "dft", "energy_above_hull_meV_per_atom": 31, "magnetic_order": "none"}, "notes_on_the_results": {"notes": ["The mean ε₁ first rises through zero at 0.25 eV, but with an ε₂ of 38 that is too damped to count as a plasmon. The lowest zero that is sharp, or has little loss, is the plasmon at 21.77 eV.", "Up to 8 eV, the mean ε₂ of the transitions between bands has a local peak of 26 at 4.2 eV. It is already over 1 at 0.3 eV, the lowest energy that is looked at, so no onset is given. A clear window, in which it stays under 1 just above the plasmon, is looked for only where the plasmon lies under 5 eV.", "Between 0.5 and 5 eV, a small sphere of it in water absorbs with its most prominent peak at 0.61 eV, where its cross-section for each volume is 3.5 μm² per μm³ and ε is 5.8 + 11i. By 5 eV that cross-section has risen further, to 28. The sphere's plasmon needs ε₁ near −3.5 and a small ε₂."]}, "run_times": {"this_property": ["r²SCAN single point with independent-particle optics (17 atoms, 256 k-points, 98 empty bands): 14 min on 4 vCPUs (AMD EPYC)."]}}